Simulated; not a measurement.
{"formula": "Bi2O2Te", "space_group": "I4/mmm", "property": "Raman spectrum", "method": {"name": "harmonic modes at Γ, from force constants, Born charges and Raman tensors by perturbation theory in r²SCAN, with Placzek's formula for a powder's areas at 532 nm and 300 K, off resonance", "program": "The DFT code, with our own scripts for the modes, their symmetries and their areas", "known_error": "In our tests on 40 insulators, half of 110 measured Raman lines were met within 1.4%, and nine in ten within 7%."}, "notes": ["Strongest means of largest area. Widths aren't calculated, and a narrow line may stand taller.", "The vibrations are calculated without spin–orbit coupling, which can shift them with such heavy atoms.", "The remaining notes are on the crystal's structure and ground state.", "Without spin–orbit coupling, the gap in r²SCAN of a compound of Pb, Bi or Po can be far wider than the real one, as it is in PbTe and Bi₂Te₃.", "With spin–orbit coupling a gap in r²SCAN is usually too narrow, so it needn't be nearer the real one than the gap without."], "caution": "Some of these results are doubtful; see the notes after them.", "values": {"lines_allowed_by_symmetry": 4, "strongest_line_cm-1": null, "strongest_line_percent_of_area": null, "strongest_line_efficiency_1e-9_per_cm_per_sr": null, "total_efficiency_1e-9_per_cm_per_sr": null, "lines": [{"frequency_cm-1": 63, "symmetry": "Eg", "area_percent_of_strongest": null, "kinetic_energy_and_motion": "Bi 100%"}, {"frequency_cm-1": 153, "symmetry": "A1g", "area_percent_of_strongest": null, "kinetic_energy_and_motion": "Bi 100%"}, {"frequency_cm-1": 345, "symmetry": "B1g", "area_percent_of_strongest": null, "kinetic_energy_and_motion": "O 100%; stretches Bi–O"}, {"frequency_cm-1": 392, "symmetry": "Eg", "area_percent_of_strongest": null, "kinetic_energy_and_motion": "O 100%; stretches Bi–O"}], "optical_modes_by_where_symmetry_allows_them": {"Raman": "A1g + B1g + 2Eg", "infrared": "2A2u + 2Eu"}, "mean_electronic_permittivity": 13.36}, "structure": {"cell": {"a": 3.989, "c": 12.79}, "sites": [["Bi", "4e", 0, 0, 0.3458], ["O", "4d", 0, 0.5, 0.25], ["Te", "2a", 0, 0, 0]], "relaxed_in": "r²SCAN", "starting_structure": "a calculated one from the Materials Project"}, "ground_state": {"method": "r²SCAN", "program": "dft", "energy_above_hull_meV_per_atom": 0, "magnetic_order": "none"}, "notes_on_the_results": {"notes": ["In r²SCAN the crystal has almost no gap, so any laser would be in resonance. So the lines' areas are unsettled, and nothing that rests on them counts as a value.", "This crystal's measured lines, matched by symmetry and order, are from Cheng et al. (arXiv:1805.08386).", "By the unsettled areas, the line of largest area, at 63 cm⁻¹ and of symmetry Eg, has an efficiency of 12646 × 10⁻⁹ per cm and steradian, and 65% of the area of all the lines. Together, they have 19447 in the same unit.", "The Raman tensors hadn't quite settled with the k-points and the real-space grids. The DFT code bounds their error by 15% of the largest entry, and a strength goes as their square.", "With a least direct gap of only 1.42 eV in r²SCAN, the Raman strengths are rough, and in our test a gap of 1.2 eV gave ZnO the wrong strongest line. They grow fast as a gap narrows, so any error in the gap shows in them, and a laser of 2.33 eV that is near the real gap, or above it, gives other strengths, by resonance.", "The lowest frequency is too near zero to tell whether the crystal would distort, since for such a vibration a real one under 20 cm⁻¹ can't be told from an imaginary one.", "The polar mode at 19 cm⁻¹ is so soft that a small error in the forces would move it far.", "A separate calculation of its harmonic spectrum, by frozen waves, found no imaginary mode at its own wavevectors."]}, "run_times": {"this_property": ["r²SCAN DFPT Γ-point phonons, permittivity and Born charges with their ground state (5 atoms, 243 k-points, 2,048-point k-mesh for the field's response in a reduced basis): 2.4 min on 16 vCPUs (AMD EPYC).", "r²SCAN DFPT Γ-point phonons with their ground state (5 atoms, 972 k-points): 2.0 min on 16 vCPUs (AMD EPYC).", "r²SCAN DFPT Raman tensors and χ⁽²⁾ with their ground state, 3 runs (5 atoms): from 15 min (6×6×6 k-mesh, 640-point k-mesh for the field's response in a reduced basis) to 39 min (11×11×11 k-mesh, 2,016-point k-mesh for the field's response in a reduced basis) on 16 vCPUs, summing to 76 min.", "Together these used 22 vCPU-hours."]}}